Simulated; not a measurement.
{"formula": "Tb", "space_group": "P6_3/mmc", "property": "Bader charges", "method": {"name": "r²SCAN, with Bader's analysis of the density", "program": "our DFT code", "known_error": "In our tests on ten compounds of lanthanides with 4f in the core, our DFT code's charge on the lanthanide was 0.03 to 0.08 e higher than VASP's, and no other element's differed by more."}, "notes": ["Sites are numbered by element in the order of the structure's list, and are given only where an element's atoms differ by 0.05 e or more.", "A Bader charge is not an oxidation state: in a salt it's usually smaller, and in an alloy it also counts how the atoms share the space.", "Our own script averages the atoms' charges, and gives any maximum of the density on a bond between two like atoms of a non-metal or metalloid to those atoms.", "The remaining notes are on the crystal's structure and ground state.", "Tb is calculated as trivalent, with its 4f electrons held in the core, so their moment and levels are left out. Its PAW file is pslibrary's, regenerated with an added f projector that was set by agreement with VASP.", "r²SCAN can give a metal moments that are too large, or that the real one lacks, and can choose the wrong order."], "caution": "Some of these results are doubtful; see the notes after them.", "structure": {"cell": {"a": 3.59, "c": 17.384}, "sites": [["Tb", "2b", 0, 0, 0.25], ["Tb", "4f", "1/3", "2/3", 0.0839]], "relaxed_in": "r²SCAN", "starting_structure": "a calculated one from the Materials Project"}, "values": {"mean_charges_e": null}, "ground_state": {"method": "r²SCAN", "program": "our DFT code", "energy_above_hull_meV_per_atom": 0, "magnetic_order_without_4f_moments": "antiferromagnetic"}, "notes_on_the_results": {"notes": ["A run for this analysis departs from the ground state's: a moment differs by 0.21 μB. So one of the two isn't converged, or they are in different states. For that reason its figures, which follow, don't count as the crystal's values.", "Bader charges, in e, as each element's mean: Tb +0.00.", "Where an element's atoms differ, their charges by site are: Tb1 −0.05 and Tb2 +0.03.", "The atoms' regions have mean volumes, in Å³, of: Tb 32.3.", "The remaining notes are on the crystal's structure and ground state.", "In its magnetic order, a distortion shifts atoms by up to 0.01 Å, which is averaged out in the structure that is given."]}, "run_times": {"this_property": ["Our DFT code, r²SCAN single point with Bader charges, 2 runs (12 atoms, 392 k-points, spin-polarised): 97 s to 2.1 min each on 16 vCPUs (AMD EPYC)."]}}